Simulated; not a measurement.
{"formula": "FeSO4·H2O", "space_group": "C2/c", "property": "relaxed structure and ground state", "method": {"name": "vdW-DF-cx", "program": "VASP 6.6.1", "in_general": "The crystal is relaxed with density functional theory in VASP, a plane-wave PAW code, using vdW-DF-cx, a nonlocal van der Waals functional, with spin. DFT starts from a learned potential's guess (PET-MAD or PET-OMat) where that lies near the starting structure, and from the starting structure too where the guess goes far. A few collinear magnetic orders are tried wherever a moment survives, and the relaxation keeps the starting symmetry unless such an order lowers it. All this is at 0 K, for perfectly ordered crystals, without zero-point energy, spin–orbit coupling or a Hubbard U. VASP gives the energies, forces and stresses, and our own optimiser moves the atoms and the cell, with the stress corrected for the finite cutoff.", "caveats": ["This functional's exchange is a GGA's, which makes a magnetic insulator's gap far too narrow, or closes it. In our test rev-vdW-DF2 gave NiCl₂ 1.0 eV, where HSE06 gave 4.2."]}, "notes": ["This functional's exchange is a GGA's, which makes a magnetic insulator's gap far too narrow, or closes it. In our test rev-vdW-DF2 gave NiCl₂ 1.0 eV, where HSE06 gave 4.2."], "values": {"volume_Å3_per_atom": 10.08, "density_g_per_cm3": 3.11, "formation_energy_eV_per_atom": -1.202, "band_gap_eV": 0.38, "least_direct_gap_eV": 0.38, "magnetic_order": "antiferromagnetic", "net_spin_moment_μB_per_formula_unit": 0.0, "largest_atomic_spin_moment_μB": 3.33}, "structure": {"cell": {"a": 6.921, "b": 7.709, "c": 7.565, "beta": 116.02}, "sites": [["Fe", "4c", 0.25, 0.25, 0], ["H", "8f", 0.0894, 0.0352, 0.707], ["S", "4e", 0, 0.4118, 0.25], ["O", "4e", 0, 0.8897, 0.25], ["O", "8f", 0.0115, 0.3033, 0.0935], ["O", "8f", 0.1963, 0.4728, 0.8367]], "relaxed_in": "vdW-DF-cx", "starting_structure": "a measured one from the Crystallography Open Database", "before_relaxation": {"space_group": "C2/c", "cell": {"a": 7.116, "b": 7.518, "c": 7.599, "beta": 116.31}, "sites": [["Fe", "4c", 0.25, 0.25, 0], ["H", "8f", 0.0475, 0.0166, 0.6871], ["S", "4e", 0, 0.3962, 0.25], ["O", "4e", 0, 0.8989, 0.25], ["O", "8f", 0.0289, 0.2839, 0.1058], ["O", "8f", 0.1868, 0.4918, 0.8499]]}}, "measured": ["Measured at 298 K: a = 7.116 Å, b = 7.518 Å, c = 7.599 Å and β = 116.31° (Kaduk, Acta Crystallographica B, 2002; COD 2103101). The relaxed volume is 0.5% smaller. In the measured cell, the relaxed fractional coordinates put every atom but H within 0.21 Å of its measured place, and every H within 0.31 Å. A measured place of H is often rough, above all where it was found with X-rays, which hardly see H and put it too near the atom that it is bonded to."], "notes_on_the_results": {"notes": ["Relaxed FeSO₄·H₂O: space group C2/c, 18 atoms in the primitive cell, 10.08 Å³ per atom, 3.11 g/cm³", "Neighbours: Fe has 6 O (2 at 2.05, 2 at 2.10 and 2 at 2.20 Å) [FeO₆ octahedron, angles 86 to 94°]. H has 1 O at 1.00 Å, and faces 1 O at 1.72 Å (O–H···O 159°). S has 4 O (2 at 1.48 and 2 at 1.51 Å). O1 has 2 H at 1.00 Å (109° apart) and 2 Fe at 2.20 Å (Fe–O–Fe 121°). O2 has 1 S at 1.48 Å and 1 Fe at 2.10 Å (S–O–Fe 135°). O3 has 1 S at 1.51 Å and 1 Fe at 2.05 Å (S–O–Fe 130°). The shortest Fe–Fe distance is 3.85 Å.", "DFT ends in this structure both from the starting structure and from a learned potential's guess.", "Formation energy: −1.202 eV per atom, from ferromagnetic bcc Fe (space group Im-3m), H₂ molecules, orthorhombic S₈ (space group Fddd) and O₂ molecules.", "Magnetism: antiferromagnetic, with no net moment. Spins are opposed in all of the Fe–Fe pairs at 3.85 Å and in all at 5.18 Å. The spins form alternating (100) layers, 3.1 Å apart. The moments within atomic spheres, whose radii are about 0.4 of each atom's shortest bond and so grow with it, are Fe ±3.33, O3 ±0.03 μB.", "This is the lowest state found from ten collinear starts. On the structure relaxed from parallel spins, rougher runs with fewer k-points give the states these energies in meV per Fe, by the share of Fe–Fe pairs that are opposed: this order (all at 3.85 Å and all at 5.18 Å), −22; all at 3.85 Å and half at 5.18 Å, −17.4; all at 3.85 Å and none at 5.18 Å, −15.8; half at 3.85 Å and all at 5.18 Å, −9.3; parallel, 0. With the full k-points, and relaxed only where that promised a gain, this state lies 26 meV per Fe below parallel spins. Relaxing this order promised next to no gain, so its structure is the one to which the parallel start relaxed. The list leaves out further states, from −7.2 up.", "Band gap (vdW-DF-cx): 0.38 eV, direct. That is in the zone of the magnetic cell, which is twice as large as the crystal's primitive cell and folds its bands."]}, "run_times": {"this_calculation": ["VASP, vdW-DF-cx single point, 18 runs: from 36 s (18 atoms, 48 k-points, light settings) to 24 min (18 atoms, 128 k-points, spin-polarised) on 32 vCPUs, summing to 1.9 h.", "The learned potential PET-OMat, finite-difference Hessian to precondition DFT's relaxation, 2 runs (18 atoms): 11 to 16 s each on 4 vCPUs (AMD EPYC).", "VASP, vdW-DF-cx relaxation, 2 runs (18 atoms, spin-polarised): 17 min (32 k-points, 8 steps) and 20 min (63 k-points, 5 steps) on 32 vCPUs (AMD EPYC).", "VASP, vdW-DF-cx single point with band energies (36 atoms, 64 k-points, bands at 147 k-points, spin-polarised): 38 min on 32 vCPUs (Intel Xeon).", "Together these used 101 vCPU-hours."]}}